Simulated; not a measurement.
{"formula": "BaTi5O11", "space_group": "P2_1/c", "property": "point defect", "of": {"defect": "F on O's site", "site": ["O", "4e", 0.2114, 0.5716, 0.6713]}, "method": {"name": "HSE06 supercell at one k-point, with the atoms relaxed from where r²SCAN left them after a search in PBEsol, and corrected for its size, with r²SCAN's changes of energy in a larger supercell of 272 atoms", "program": "VASP 6.6.1, with our DFT code for the band gap and the permittivities, and pydefect 0.10.1 for the correction", "known_error": "Twenty donors' levels were 0.13 eV from measured ones on average, but the eight deeper than 0.1 eV were 0.3 off and the worst 1.2; those tests had no larger supercell and no relaxation in the hybrid."}, "notes": ["Only the nearest neighbours are listed, so longer bonds may be left out. An element's sites are numbered in the order in which the structure lists them.", "In such a compound of Ti, HSE06's gap may be too wide as well as too narrow, and the levels' depths err with it.", "The remaining notes are on the crystal's structure and ground state.", "In a wide-gap oxide of Ti, V, Nb, Ta, Mo or W, the gap in r²SCAN is typically 0 to 15% below the measured edge of absorption, by our tests."], "caution": "Some of these results are doubtful; see the notes after them.", "structure": {"cell": {"a": 7.545, "b": 14.091, "c": 9.939, "beta": 130.28}, "sites": [["Ba", "4e", 0.0344, 0.0823, 0.2346], ["Ti", "4e", 0.0239, 0.661, 0.6559], ["Ti", "4e", 0.2395, 0.1758, 0.6894], ["Ti", "4e", 0.295, 0.6611, 0.0512], ["Ti", "4e", 0.4764, 0.5095, 0.7314], ["Ti", "4e", 0.4906, 0.1743, 0.07], ["O", "4e", 0.0195, 0.6037, 0.84], ["O", "4e", 0.0123, 0.7477, 0.0063], ["O", "4e", 0.2114, 0.5716, 0.6713], ["O", "4e", 0.2346, 0.2394, 0.8709], ["O", "4e", 0.2474, 0.0871, 0.0254], ["O", "4e", 0.2666, 0.7412, 0.8749], ["O", "4e", 0.2809, 0.0833, 0.5835], ["O", "4e", 0.2991, 0.5909, 0.2281], ["O", "4e", 0.4799, 0.2412, 0.2428], ["O", "4e", 0.4988, 0.0979, 0.9119], ["O", "4e", 0.5063, 0.5745, 0.1065]], "relaxed_in": "r²SCAN", "starting_structure": "a measured one from the Crystallography Open Database"}, "values": {"host_band_gap_eV": 4.37, "stable_charges": [1, 0], "further_charges_may_be_stable": true, "transition_levels": [{"charges": "+1/0", "above_valence_band_eV": 3.69, "below_conduction_band_eV": 0.68}], "capture_of_a_carrier": {"charge_before": 0, "captures": "hole", "zero_phonon_line_eV": 3.69, "relaxation_energy_eV": 1.18, "mean_phonon_energy_meV": 78, "huang_rhys_factor": 15.1, "classical_barrier_to_nonradiative_capture_eV": 1.34, "emission_peak_if_radiative_eV": 2.51, "emission_width_at_300_K_eV": 0.75}}, "ground_state": {"method": "r²SCAN", "program": "our DFT code", "energy_above_hull_meV_per_atom": 1, "magnetic_order": "none"}, "notes_on_the_results": {"notes": ["Charges from +1 to −1 were calculated, in a supercell of 136 atoms whose images lie 9.9 Å apart. There, at one mean-value k-point, away from Γ, VASP relaxed 33 defect structures with PBEsol, and then, with r²SCAN, the best at each charge that the defect held. A relaxation stops, often at its first step in the second functional, once it is predicted to gain under 4 meV more in the first or 8 meV in the second, and that gain is counted. One that runs out of steps may have up to 50 meV left. The size correction (after Kumagai and Oba) uses a static permittivity of 41 to 60 by axis. Each of three sites of O had its own search through the charges. The numbers here are for the site O3, on which the defect costs least in r²SCAN, to within 0.05 eV, at a charge of 0. Of the eleven sites that O has, only three were calculated.", "VASP then relaxed the perfect cell and two of the defect's structures in HSE06, on the same lattice. The perfect cell's atoms moved by up to 0.05 Å, which gained 0.20 eV, and the defect's structures were given the same moves beforehand. The valence-band top is the perfect cell's highest level, moved by r²SCAN's step from its k-point to the true top. The gap of 4.37 eV is HSE06's by our DFT code on r²SCAN's structure, plus the 0.08 eV by which relaxing widened it at the cell's k-point.", "With r²SCAN, VASP also relaxed the states that are stable or nearly so in a larger supercell, of 272 atoms whose images lie 15.3 Å apart, and corrected them likewise. That changed their energies by +0.01 eV at +1 and −0.01 eV at 0. HSE06 wasn't run in that cell, and its energies at those charges are given the same changes.", "As the Fermi level rises through the gap, the defect's charge goes from +1 to 0. (+1/0) lies 3.69 eV above the valence-band top and 0.68 eV below the conduction-band bottom. No negative state was found to be stable in the gap (but no starting structure put a second electron into the first one's distortion).", "Counting from the valence-band top, the study from r²SCAN's energies, in HSE06's gap of 4.29 eV on r²SCAN's structure, has (+1/0) at 3.67 eV. That study's energy at a charge of 0 isn't plain r²SCAN's, whose self-interaction tends to spread a carrier. The trapped electron's energy is taken from its orbital, as calculated in the same structure without that carrier.", "At a charge of +1, it has 2 Ti at 2.05 to 2.07 Å and 1 Ba at 2.83 Å, where O had 2 Ti at 1.81 to 1.89 Å and 1 Ba at 2.83 Å. At a charge of 0, with one unpaired electron and 86% of the atoms' spin on one Ti, it has 2 Ti at 2.03 to 2.07 Å and 1 Ba at 2.81 Å, where O had 2 Ti at 1.81 to 1.89 Å and 1 Ba at 2.83 Å.", "The defect's own relaxation in HSE06 gained 0.01 eV at +1 and 0.04 eV at 0. With self-interaction taken out, the study in r²SCAN traps an electron 0.61 eV from the conduction-band bottom, at a charge of 0. Methods can differ by half an eV or more on such a carrier, even on one structure.", "At a charge of 0 the defect can capture a hole from the valence-band top, which frees 3.69 eV. The atoms then move, by 1.8 amu^½ Å in mass-weighted distance, and give 1.18 eV to phonons, so the emission peaks at 2.51 eV. Of that relaxation, 0.27 eV is the correction for the cell's size, mostly for the ions' polarisation beyond it. The motion and its forces are only those within the cell. By the forces that set off that motion, the phonons' mean energy is 78 meV, and so the Huang–Rhys factor is 15. That makes the band 0.71 eV wide at half its height in the cold, and 0.75 eV at 300 K. The two states' parabolas cross 1.3 eV up, which is the classical barrier to capture without light. Any error in HSE06's gap passes into these energies. Stiff modes rule the phonons' mean energy, so the Huang–Rhys factor is a lower bound. In our one test, HSE06 put the emission of C in GaN 0.6 eV too low.", "At a charge of −1 the extra electrons spread widely from each of the search's usual starting structures that settled in PBEsol, whose conduction band lies too low. So four distorted starting structures were relaxed again at a k-point where that band lies 0.13 eV higher. None gave a settled structure with those electrons localised in the gap. A DX centre isn't ruled out.", "The levels on the other sites are only for information, and are from r²SCAN's energies in the first supercell, counted from HSE06's valence-band top. On O9 it costs 0.01 eV more in mid-gap, and has (+1/0) at 3.81 eV. On O8 it costs 0.09 eV more in mid-gap, and has (+1/0) at 3.82 eV."]}, "run_times": {"this_property": ["Our DFT code, r²SCAN single point (68 atoms, 12 k-points): 27 s on 4 vCPUs (Intel Xeon 6975P-C).", "Our DFT code, HSE06 single point with band energies (68 atoms, 8 k-points, bands at 4 k-points): 9.8 min on 32 vCPUs (Intel Xeon).", "Our DFT code, r²SCAN single point with band energies (68 atoms, 24 k-points, bands at 4 k-points): 56 s on 4 vCPUs (AMD EPYC 9R45).", "Our DFT code, r²SCAN DFPT Γ-point phonons, permittivity and Born charges with their ground state (68 atoms, 12 k-points, further k-points of its own for the field's response): 8.8 min on 16 vCPUs (AMD EPYC).", "pydefect, finite-size charge corrections, 52 runs: 2 to 11 s each on 4 vCPUs (AMD EPYC), summing to 3.0 min.", "Its runs, timed or not, include those on the perfect crystal, and the semilocal search for the defect's structures."]}}